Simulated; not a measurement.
{"formula": "K2SnTe3O12", "space_group": "R-3m", "property": "relaxed structure and formation energy", "method": {"name": "r²SCAN", "program": "our DFT code", "known_error": "On oxides and halides in our tests, it missed measured formation enthalpies by 0.07 eV per atom and volumes by 1% on average. Its competing phases and elements may have used any of our builds. Put on one zero, their energies agreed within 0.13 meV per atom in nine of ten, but about one magnetic run in fifty ended in another state."}, "notes": ["A learned potential took the relaxation's first steps, and DFT finished it. No distortion of lower symmetry was looked for, except any that an order of spins or orbitals brings, so the crystal may be unstable against one.", "The values with spin–orbit coupling rest on a further run, with no atom moved. All the others leave it out. In our tests on six compounds, our DFT code and VASP differed by 0.01 eV per atom on average in the coupling's effect on the formation energy.", "The hull is built from a list of measured and predicted phases of these elements, in the same method. Most of those were relaxed by a learned potential and then loosely by DFT, which in a few left the potential's cell as it was.", "A label such as O1 counts that element's sites, in the structure's order.", "The formation energy is relative to bcc K, grey Sn, trigonal Te and O₂ molecules.", "Our list of phases has no other structure of this formula, so none was compared.", "The gap of an oxide of Zn, Cd, In or tetravalent Sn in r²SCAN is often half the real one."], "structure": {"cell": {"a": 7.216, "c": 17.542}, "sites": [["K", "6c", 0, 0, 0.3702], ["Sn", "3a", 0, 0, 0], ["Te", "9d", 0.5, 0, 0.5], ["O", "18h", 0.1316, 0.8684, 0.1878], ["O", "18h", 0.1386, 0.8614, 0.9384]], "relaxed_in": "r²SCAN", "before_relaxation": {"source": "a guess, made by putting other elements into another crystal's structure, and relaxing or resizing it with learned potentials", "space_group": "R-3m", "cell": {"a": 7.252, "c": 17.591}, "sites": [["K", "6c", 0, 0, 0.3688], ["Sn", "3a", 0, 0, 0], ["Te", "9d", 0.5, 0, 0.5], ["O", "18h", 0.1318, 0.8682, 0.1887], ["O", "18h", 0.1377, 0.8623, 0.9385]]}}, "values": {"formation_energy_eV_per_atom": -1.426, "energy_above_hull_meV_per_atom": 0, "cohesive_energy_eV_per_atom": 3.97, "band_gap_eV": 1.82, "gap_is_direct": false, "least_direct_gap_eV": 2.06, "density_g_per_cm3": 4.86, "volume_Å3_per_atom": 14.65, "magnetic_order": "none", "formation_energy_with_spin_orbit_eV_per_atom": -1.413, "band_gap_with_spin_orbit_eV": 1.83, "least_direct_gap_with_spin_orbit_eV": 2.06, "dimensions_of_bonding": 3, "is_polar": false, "nearest_neighbours_Å": {"Te–O": 1.88, "Sn–O": 2.04, "K–O": 2.99}, "neighbours": {"K": "6 O (3 at 2.99 and 3 at 3.16 Å) [KO₆ octahedron; 12 more O at 3.60 to 3.66 Å]", "Sn": "6 O at 2.04 Å [SnO₆ octahedron, angles 85 to 95°]", "Te": "6 O (2 at 1.88 and 4 at 1.94 Å) [TeO₆ octahedron, angles 85 to 95°]", "O1": "2 Te at 1.94 Å (137° apart) and 1 K at 3.16 Å", "O2": "1 Te at 1.88 Å, 1 Sn at 2.04 Å (Te–O–Sn 133°) and 1 K at 2.99 Å"}, "lowest_mixture_of_other_formulas": [{"formula": "KTe2O6", "space_group": "C2/m", "share_of_atoms": 0.667, "formation_energy_eV_per_atom": -1.263, "structure_is_from": "the Materials Project"}, {"formula": "K2SnTeO6", "space_group": "P-31c", "share_of_atoms": 0.185, "formation_energy_eV_per_atom": -1.68, "structure_is_from": "our own calculations"}, {"formula": "SnO2", "space_group": "P4_2/mnm", "share_of_atoms": 0.111, "formation_energy_eV_per_atom": -1.869, "structure_is_from": "the Materials Project"}, {"formula": "O2", "space_group": "C2/m", "share_of_atoms": 0.037, "formation_energy_eV_per_atom": -0.028, "structure_is_from": "the Materials Project"}], "energy_above_that_mixture_meV_per_atom": -64}, "notes_on_the_results": {"notes": ["Through its 6 O, Sn shares corners with 6 Te. Through its 6 O, Te shares corners with 2 Sn and 4 Te (Te–O–Te 137°). That count leaves out K.", "The relaxed crystal is itself among the listed phases, one built by analogy with a form of K₂TiTe₃O₁₂.", "No moments survive from a start with parallel spins.", "The band gap is indirect, from a point near k = (0.28, 0, 1.28) to Γ. The least direct gap lies at Γ. Here k is in the reciprocal axes of the conventional cell."]}, "run_times": {"relaxation_and_ground_state": ["The learned potential PET-MAD, first guess at the structure, which DFT may not use (18 atoms): 13 s on 4 vCPUs (Intel Xeon).", "Our DFT code, r²SCAN single point, 3 runs (18 atoms): from 8 s (3×3×3 k-mesh) to 24 s (175 k-points) on 4 vCPUs (Intel Xeon), summing to 53 s.", "Our DFT code, r²SCAN relaxation (18 atoms, 50 k-points, 6 steps): 21 s on 4 vCPUs (Intel Xeon).", "Our DFT code, r²SCAN single point with band energies, 2 runs (18 atoms, 50 k-points): 17 s (bands at 14 k-points) and 22 s (bands at 33 k-points) on 4 vCPUs (Intel Xeon).", "Our DFT code, r²SCAN+SOC single point with band energies (18 atoms, 3×3×3 k-mesh, bands at 9 k-points): 10 s on 16 vCPUs (Intel Xeon).", "Together these used 11 vCPU-minutes."]}}